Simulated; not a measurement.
{"material": "Ca(001) on Ta₂C(01−12) (anti-CdI₂ structure)", "family": "metal films on conducting carbides and nitrides", "design": {"metal": "Ca(001)", "substrate": "Ta2C(01-12)"}, "interface": "Ca(001) on Ta₂C(01−12) (anti-CdI₂ structure)", "metal_structure": "fcc", "model": "A clean film on a clean face, at 0 K. It is strained to a common cell with at least six of its atoms to a layer, and never to a smaller one or a multiple of that, even where the two lattices match, so it usually meets the face at many different sites. The work of adhesion is the work to part them, or twice the metal's surface energy if that is less. The contact angle follows from it by the Young–Dupré equation.", "method": "r²SCAN+rVV10 with PAW at 450 eV, in the DFT code. The learned potential PET-MAD searched for the face's reconstruction and the film's placing, and DFT relaxed the lowest that it found, with the ceramic's lower half held and the film's outer layers rigid. There is no dipole correction. Each material's crystal and surface energy, and an insulator's band edges, were calculated once beforehand, and aren't among this design's timed runs.", "check_against_measurements": {"summary": "The work of adhesion was compared with published wetting, mostly read at second hand (Samsonov 1980, Xiao 1996, Nicholas 1998, Frage 2002, and others). Nearly all is of liquid drops, whose works were divided by 0.78, the median ratio of the liquids' measured tensions to the calculated surface energies. Only six pairs on these crystals were scored, too few for a verdict. Changes between Ag, Cu, Co and Ni on TiN were 0.89 J/m² off, against 1.68 for predicting none. The one change of substrate was 2.7 J/m² off, against a single doubtful angle for Co on ZrN, so the least change is supported only for a change of metal. On TiN and TiC, Ag, Cu, Co and Sn came out 0.5 to 1.2 J/m² too high. Pairs that reacted in the laboratory or were disputed were left out, though some are allowed here, such as Co on TiC. The angle was not scored, and the height is unchecked. Those six are all on the rock salt structure. Two that were found later, Cu on Mo₂C and Ag on Ti₂SnC, were missed by 0.1 and 0.2 J/m². The second was calculated to wet fully, so its value is just twice silver's surface energy. The other structures are unchecked, as are films of Sb, Bi and compounds.", "properties": {"work of adhesion": {"bar": "missed, with an error in a change of 1.30 J/m² where at most 0.45 was allowed, on 4 independent changes where 8 were needed", "least_change_taken_as_resolved": "1.5 J/m²"}}}, "caution": "Some of these results are doubtful; see the notes after them.", "work_of_adhesion_J_per_m2": 1.1, "work_to_part_J_per_m2": 1.99, "work_to_part_before_sides_relax_J_per_m2": 2.2, "work_to_part_by_PET_MAD_J_per_m2": 1.89, "given_back_as_sides_relax_J_per_m2": {"film": 0.18, "ceramic": 0.04}, "contact_angle_degrees": 0, "metal_surface_energy_J_per_m2": 0.55, "ceramic_surface_energy_mean_of_both_faces_J_per_m2": 3.46, "first_layer_above_highest_ceramic_atom_angstrom": 2.05, "first_layer_to_nearest_ceramic_atom": {"Ca–Ta": {"least_angstrom": 3.0, "mean_angstrom": 3.15, "film_atoms": 6, "film_atoms_near_the_least": 6, "near_means_within_angstrom": 0.35}, "Ca–C": {"least_angstrom": 2.53, "mean_angstrom": 3.31, "film_atoms": 6, "film_atoms_near_the_least": 3, "near_means_within_angstrom": 0.35}}, "in_the_top_angstrom_of_a_cell_of_the_bare_face": "2 Ta and 1 C", "area_angstrom2": 90.5, "film_principal_strains": [0.034, -0.0518], "angle_as_laid_between_film_shortest_in_plane_bond_and_face_shortest_repeat_degrees": 18.6, "k_mesh": [3, 2, 1], "crystals": ["Ta₂C is indexed in P-3m1, with a = 3.103 Å, c = 4.933 Å, as DFT relaxed it. It started from the Crystallography Open Database's entry 8101059, which PET-MAD relaxed first."], "structure_relaxed_by_PET_MAD": {"cell_angstrom": [[3.103, 7.295, 0.0], [-9.308, 7.295, 0.0], [0.0, 0.0, 29.655]], "elements": ["Ta", "Ta", "Ta", "Ta", "C", "C", "C", "C", "Ta", "Ta", "Ta", "Ta", "Ta", "Ta", "Ta", "Ta", "C", "C", "C", "C", "Ta", "Ta", "Ta", "Ta", "Ta", "Ta", "Ta", "Ta", "C", "C", "C", "C", "Ta", "Ta", "Ta", "Ta", "Ta", "Ta", "Ta", "Ta", "C", "C", "C", "C", "Ta", "Ta", "Ta", "Ta", "Ta", "Ta", "Ta", "Ta", "C", "C", "C", "C", "Ta", "Ta", "Ta", "Ta", "Ca", "Ca", "Ca", "Ca", "Ca", "Ca", "Ca", "Ca", "Ca", "Ca", "Ca", "Ca", "Ca", "Ca", "Ca", "Ca", "Ca", "Ca", "Ca", "Ca", "Ca", "Ca", "Ca", "Ca"], "positions_angstrom": [[-4.653, 12.717, 5.5], [-4.653, 5.422, 5.5], [1.553, 5.422, 5.5], [-1.55, 5.422, 5.5], [-6.204, 11.224, 5.597], [-3.102, 11.224, 5.597], [0.001, 3.929, 5.597], [-3.102, 3.929, 5.597], [-4.653, 9.789, 6.101], [-1.55, 9.789, 6.101], [-7.756, 9.789, 6.101], [-1.55, 2.494, 6.101], [-6.205, 7.457, 7.158], [-3.102, 7.457, 7.158], [0.001, 0.162, 7.158], [0.001, 7.457, 7.158], [-4.653, 13.24, 7.527], [-4.653, 5.945, 7.527], [1.552, 5.945, 7.527], [-1.551, 5.945, 7.527], [-6.205, 11.744, 7.847], [-3.102, 11.744, 7.847], [0.001, 4.449, 7.847], [-3.102, 4.449, 7.847], [-4.654, 9.426, 8.99], [-1.551, 9.426, 8.99], [-7.757, 9.426, 8.99], [-1.551, 2.131, 8.99], [-6.206, 7.919, 9.308], [-3.103, 7.919, 9.308], [0.0, 0.624, 9.308], [0.0, 7.919, 9.308], [-7.757, 6.426, 9.657], [-4.659, 6.429, 9.652], [1.557, 6.429, 9.653], [-1.55, 6.432, 9.649], [-6.203, 11.379, 10.792], [-3.106, 11.376, 10.79], [-0.0, 4.103, 10.772], [-3.112, 4.099, 10.749], [-4.658, 9.898, 11.136], [-1.552, 9.898, 11.094], [-7.76, 9.908, 11.122], [-1.548, 2.614, 11.091], [-6.222, 8.393, 11.502], [-3.113, 8.392, 11.482], [0.005, 1.098, 11.512], [0.016, 8.398, 11.478], [-4.641, 13.337, 12.572], [-4.681, 6.073, 12.558], [1.562, 6.086, 12.566], [-1.563, 6.13, 12.544], [-6.201, 11.955, 12.984], [-3.09, 11.916, 12.985], [-0.02, 4.73, 12.973], [-3.111, 4.7, 12.962], [-4.657, 10.443, 13.192], [-1.495, 10.418, 13.103], [-7.804, 10.533, 13.143], [-1.563, 3.237, 13.072], [0.888, 8.365, 15.059], [2.595, 12.29, 15.514], [-0.11, 15.277, 15.01], [-4.015, 15.513, 15.104], [-2.52, 11.869, 15.56], [-3.083, 19.465, 15.571], [2.148, 6.948, 18.552], [3.794, 10.47, 18.519], [0.14, 11.989, 18.488], [-3.47, 13.514, 18.626], [1.761, 15.611, 18.48], [-1.764, 17.054, 18.347], [1.197, 9.552, 21.381], [2.748, 13.199, 21.381], [-0.872, 14.415, 21.381], [-4.492, 15.631, 21.381], [-2.423, 10.767, 21.381], [-2.94, 19.278, 21.381], [2.231, 7.12, 24.155], [3.783, 10.767, 24.155], [0.163, 11.983, 24.155], [-3.457, 13.199, 24.155], [1.714, 15.63, 24.155], [-1.906, 16.846, 24.155]]}, "structure_relaxed_by_DFT": {"cell_angstrom": [[3.103, 7.295, 0.0], [-9.308, 7.295, 0.0], [0.0, 0.0, 29.655]], "elements": ["Ta", "Ta", "Ta", "Ta", "C", "C", "C", "C", "Ta", "Ta", "Ta", "Ta", "Ta", "Ta", "Ta", "Ta", "C", "C", "C", "C", "Ta", "Ta", "Ta", "Ta", "Ta", "Ta", "Ta", "Ta", "C", "C", "C", "C", "Ta", "Ta", "Ta", "Ta", "Ta", "Ta", "Ta", "Ta", "C", "C", "C", "C", "Ta", "Ta", "Ta", "Ta", "Ta", "Ta", "Ta", "Ta", "C", "C", "C", "C", "Ta", "Ta", "Ta", "Ta", "Ca", "Ca", "Ca", "Ca", "Ca", "Ca", "Ca", "Ca", "Ca", "Ca", "Ca", "Ca", "Ca", "Ca", "Ca", "Ca", "Ca", "Ca", "Ca", "Ca", "Ca", "Ca", "Ca", "Ca"], "positions_angstrom": [[-4.653, 12.717, 5.5], [-4.653, 5.422, 5.5], [1.553, 5.422, 5.5], [-1.55, 5.422, 5.5], [-6.204, 11.224, 5.597], [-3.102, 11.224, 5.597], [0.001, 3.929, 5.597], [-3.102, 3.929, 5.597], [-4.653, 9.789, 6.101], [-1.55, 9.789, 6.101], [-7.756, 9.789, 6.101], [-1.55, 2.494, 6.101], [-6.205, 7.457, 7.158], [-3.102, 7.457, 7.158], [0.001, 0.162, 7.158], [0.001, 7.457, 7.158], [-4.653, 13.24, 7.527], [-4.653, 5.945, 7.527], [1.552, 5.945, 7.527], [-1.551, 5.945, 7.527], [-6.205, 11.744, 7.847], [-3.102, 11.744, 7.847], [0.001, 4.449, 7.847], [-3.102, 4.449, 7.847], [-4.654, 9.426, 8.99], [-1.551, 9.426, 8.99], [-7.757, 9.426, 8.99], [-1.551, 2.131, 8.99], [-6.206, 7.919, 9.308], [-3.103, 7.919, 9.308], [0.0, 0.624, 9.308], [0.0, 7.919, 9.308], [-7.758, 6.419, 9.632], [-4.657, 6.422, 9.623], [1.555, 6.422, 9.627], [-1.55, 6.425, 9.616], [-6.206, 11.399, 10.777], [-3.106, 11.396, 10.769], [0.002, 4.123, 10.747], [-3.108, 4.116, 10.719], [-4.658, 9.905, 11.102], [-1.55, 9.906, 11.061], [-7.757, 9.915, 11.099], [-1.549, 2.624, 11.06], [-6.211, 8.395, 11.479], [-3.109, 8.393, 11.451], [0.007, 1.108, 11.479], [0.014, 8.401, 11.461], [-4.643, 13.337, 12.566], [-4.674, 6.072, 12.533], [1.57, 6.091, 12.562], [-1.561, 6.126, 12.516], [-6.202, 11.909, 12.985], [-3.081, 11.875, 12.984], [-0.014, 4.689, 12.98], [-3.11, 4.663, 12.962], [-4.649, 10.42, 13.166], [-1.496, 10.391, 13.089], [-7.805, 10.506, 13.14], [-1.558, 3.216, 13.063], [0.938, 8.27, 14.975], [2.554, 12.332, 15.446], [-0.083, 15.238, 14.848], [-4.013, 15.424, 15.029], [-2.439, 11.908, 15.503], [-3.062, 19.497, 15.502], [2.084, 6.909, 18.444], [3.797, 10.405, 18.286], [0.146, 12.01, 18.406], [-3.527, 13.439, 18.514], [1.763, 15.661, 18.265], [-1.768, 16.981, 18.148], [1.188, 9.536, 21.197], [2.739, 13.184, 21.197], [-0.881, 14.399, 21.197], [-4.501, 15.615, 21.197], [-2.432, 10.752, 21.197], [-2.95, 19.263, 21.197], [2.222, 7.105, 23.971], [3.773, 10.752, 23.971], [0.153, 11.968, 23.971], [-3.467, 13.184, 23.971], [1.705, 15.615, 23.971], [-1.915, 16.831, 23.971]]}, "work_of_adhesion_is_capped": "The calculated work to part is larger than the metal's own work of cohesion, so the work of adhesion is the latter. The work to part is the interface's, and a margin of under about 0.1 J/m² doesn't settle which would break first.", "notes_on_the_results": {"warnings": ["The first layer's atoms have moved sideways against one another by 0.9 Å in rms, so that layer has turned or rearranged under the rest of the film, and the results are for that structure. In PET-MAD this placing takes 1.89 J/m² to part, against a median of 1.88 for all 16."]}, "run_times": ["search of a film's placings with PET-MAD (84 atoms): 46 s on 16 vCPUs (AMD EPYC).", "r²SCAN+rVV10 relaxation of a slab, 5 runs (24 to 84 atoms): 24 to 128 s each on 16 vCPUs (AMD EPYC, Intel Xeon)."]}